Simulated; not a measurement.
{"formula": "Na2BrF8", "space_group": "C2/m", "property": "electric field gradients and quadrupole couplings", "method": {"name": "r²SCAN", "program": "dft", "known_error": "In our tests on 74 crystals, none a known magnet or with a U, 83 quadrupole couplings lay typically 10% from the measured ones, but small ones can be far off, and in four salts with nearly degenerate d orbitals Fe's Mössbauer splittings were mostly 1.6 to 3 times too large."}, "notes": ["The gradients are for atoms at rest. Vzz is the tensor's principal value of largest size. A coupling is the size of eQVzz/h, for the isotope's tabulated quadrupole moment Q (Stone, IAEA, INDC(NDS)-0833, 2021). A site's number counts its element's sites in the structure's order.", "The gradients are those of the magnetic state, whose order, uneven filling of the orbitals or slight distortion can give a site a gradient or an asymmetry that the structure's symmetry forbids. Where it makes a site's atoms differ, the largest is given. An NQR line leaves out the hyperfine field of that order, which would split it.", "The remaining notes are on the crystal's structure and ground state.", "Where the moments lie on non-metals, the gap in r²SCAN can be far narrower than a hybrid functional's.", "r²SCAN can choose the wrong magnetic order, or give one to a crystal that really has none."], "caution": "The crystal's structure or ground state is in some doubt; see the notes after the results.", "values": {"sites": {"Na": {"Vzz_1e21_V_per_m2": -1.12, "asymmetry": 0.16, "isotope": "23Na", "quadrupole_coupling_size_MHz": 2.81, "highest_NQR_line_MHz": 1.41}, "Br": {"Vzz_1e21_V_per_m2": 1.22, "asymmetry": 0.28, "Vzz_axis": "at 73° to its shortest bond (to F)", "isotope": "79Br", "quadrupole_coupling_size_MHz": 9.12, "highest_NQR_line_MHz": 4.62}, "F1": {"Vzz_1e21_V_per_m2": 20.6, "asymmetry": 0.01}, "F2": {"Vzz_1e21_V_per_m2": 26.2, "asymmetry": 0.13}, "F3": {"Vzz_1e21_V_per_m2": 20.4, "asymmetry": 0.13}}}, "structure": {"cell": {"a": 9.691, "b": 7.3, "c": 4.703, "beta": 112.41}, "sites": [["Na", "4i", 0.3359, 0, 0.6661], ["Br", "2a", 0, 0, 0], ["F", "4i", 0.1226, 0, 0.7777], ["F", "4i", 0.4245, 0, 0.2844], ["F", "8j", 0.1257, 0.1796, 0.2592]], "relaxed_in": "r²SCAN", "starting_structure": "a calculated one from the Alexandria database"}, "ground_state": {"method": "r²SCAN", "program": "dft", "energy_above_hull_meV_per_atom": 35, "magnetic_order": "ferromagnetic", "kind_of_order_is_decided_in_this_method": false}, "notes_on_the_results": {"notes": ["By Löwdin's projections, Br's p orbital along the axis of Vzz holds 0.90 electrons, and the two across it 0.90 each on average. These counts move charge from anions to cations, so they compare only between sites with like neighbours, and to about 0.03 electron. In our tests an imbalance of under 0.2 electron followed the gradient poorly.", "The remaining notes are on the crystal's structure and ground state.", "The magnetic order is undecided, since the lowest states are too close to rank with confidence."]}, "run_times": {"this_property": ["r²SCAN single point with electric field gradients (11 atoms, 256 k-points, spin-polarised): 14 s on 16 vCPUs (Intel Xeon).", "r²SCAN single point (11 atoms, 256 k-points, spin-polarised): 25 s on 16 vCPUs (Intel Xeon).", "Together these used 10 vCPU-minutes."]}}